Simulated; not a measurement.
{"formula": "Cd2TcI8", "space_group": "C2/m", "property": "relaxed structure and formation energy", "method": {"name": "r²SCAN+rVV10", "program": "our DFT code", "known_error": "On crystals of molecules or chains in our tests, it missed measured formation enthalpies by 0.07 eV per atom and volumes by 3% on average. Its competing phases and elements may have used any of our builds. Put on one zero, their energies agreed within 0.13 meV per atom in nine of ten, but about one magnetic run in fifty ended in another state."}, "notes": ["The values with spin–orbit coupling rest on a further run, with no atom moved and the spins started along c. All the others leave it out. In our tests on six compounds, our DFT code and VASP differed by 0.01 eV per atom on average in the coupling's effect on the formation energy.", "The hull is built from a list of measured and predicted phases of these elements, in the same method. Most of those were relaxed by a learned potential and then loosely by DFT, which in a few left the potential's cell as it was.", "In our tests the cohesive energies of 22 transition metals missed by 0.4 eV per atom on average, and a compound carries its elements' errors in proportion.", "The density takes Tc's mass number as 98.", "A label such as I1 counts that element's sites, in the structure's order.", "The formation energy is relative to hcp Cd, hcp Tc and solid I₂.", "Our list of phases has no other structure of this formula, so none was compared.", "Technetium has no stable isotope, so this crystal is radioactive.", "Its gap is called direct or indirect in the zone of the magnetic cell, which is twice as large as the crystal's primitive cell and folds its bands.", "Without a U, the gap in r²SCAN+rVV10 of a compound with moments on an open d shell can be several times too narrow.", "With spin–orbit coupling a gap in r²SCAN+rVV10 is usually too narrow, so it needn't be nearer the real one than the gap without.", "r²SCAN+rVV10 can choose the wrong magnetic order, or give one to a crystal that really has none."], "caution": "Some of these results are doubtful; see the notes after them.", "structure": {"cell": {"a": 15.019, "b": 8.041, "c": 7.095, "beta": 91.81}, "sites": [["Cd", "4i", 0.1623, 0, 0.4511], ["Tc", "2a", 0, 0, 0], ["I", "4i", 0.1667, 0, 0.8461], ["I", "4i", 0.3331, 0, 0.3412], ["I", "8j", 0.0591, 0.2441, 0.2431]], "relaxed_in": "r²SCAN+rVV10", "before_relaxation": {"source": "a calculated one from the Alexandria database", "space_group": "C2/m", "cell": {"a": 16.14, "b": 8.477, "c": 7.188, "beta": 92.79}, "sites": [["Cd", "4i", 0.161, 0, 0.4445], ["Tc", "2a", 0, 0, 0], ["I", "4i", 0.153, 0, 0.8407], ["I", "4i", 0.324, 0, 0.3636], ["I", "8j", 0.0585, 0.232, 0.2406]]}}, "values": {"formation_energy_eV_per_atom": -0.411, "energy_above_hull_meV_per_atom": 75, "cohesive_energy_eV_per_atom": 2.31, "band_gap_eV": 0.81, "gap_is_direct": false, "least_direct_gap_eV": 0.87, "density_g_per_cm3": 5.19, "volume_Å3_per_atom": 38.93, "magnetic_order": "antiferromagnetic", "kind_of_order_is_decided_in_this_method": true, "net_moment_μB_per_formula_unit": 0.0, "formation_energy_with_spin_orbit_eV_per_atom": -0.399, "band_gap_with_spin_orbit_eV": 0.55, "dimensions_of_bonding": 1, "is_polar": false, "nearest_neighbours_Å": {"Cd–I": 2.71, "Tc–I": 2.74}, "neighbours": {"Cd": "4 I (1 at 2.71, 1 at 2.80 and 2 at 2.88 Å) [CdI₄, with angles of 86, 107, 111 and 121°]", "Tc": "6 I (4 at 2.74 and 2 at 2.76 Å) [TcI₆ octahedron]", "I1": "1 Tc at 2.76 Å and 1 Cd at 2.80 Å (Tc–I–Cd 114°)", "I2": "1 Cd at 2.71 Å", "I3": "1 Tc at 2.74 Å and 1 Cd at 2.88 Å (Tc–I–Cd 90°)"}, "shortest_distances_of_other_pairs_Å": {"Cd–Tc": 3.96}, "lowest_mixture_of_other_formulas": [{"formula": "CdI2", "space_group": "P6_3mc", "share_of_atoms": 0.545, "formation_energy_eV_per_atom": -0.71, "structure_is_from": "the Materials Project"}, {"formula": "TcI4", "space_group": "Pbca", "share_of_atoms": 0.455, "formation_energy_eV_per_atom": -0.215, "structure_is_by_analogy": true}], "energy_above_that_mixture_meV_per_atom": 75}, "notes_on_the_results": {"notes": ["DFT reaches this structure both by itself and after a learned potential has taken the relaxation's first steps. No distortion of lower symmetry was looked for, except any that an order of spins or orbitals brings, so the crystal may be unstable against one.", "Through its 4 I, Cd shares an edge with 1 Tc, and a corner with 1 Tc. Through its 6 I, Tc shares edges with 2 Cd, and corners with 2 Cd.", "The strongest bonds, judged by their lengths, form chains, and the shortest contact between those is I–I at 3.91 Å.", "Its band edges weren't searched for again with spin–orbit coupling, so its gap with that may be too wide."]}, "run_times": {"relaxation_and_ground_state": ["The learned potential PET-MAD, first guess at the structure, which DFT may not use (11 atoms): 9 s on 4 vCPUs (Intel Xeon).", "Our DFT code, r²SCAN+rVV10 single point, 6 runs (11 atoms): from 7 s (30 k-points, light settings) to 15 s (24 k-points, spin-polarised) on 4 vCPUs (AMD EPYC), summing to 73 s.", "Our DFT code, r²SCAN+rVV10 single point, 13 runs (spin-polarised): from 7 s (22 atoms, 15 k-points, light settings) to 14 s (22 atoms, 24 k-points, light settings) on 16 vCPUs (AMD EPYC), summing to 2.3 min.", "Our DFT code, r²SCAN+rVV10 relaxation, 6 runs (spin-polarised): from 6 s (11 atoms, 24 k-points, 2 steps) to 83 s (22 atoms, 64 k-points, 4 steps) on 16 vCPUs (AMD EPYC), summing to 2.4 min.", "Our DFT code, r²SCAN+rVV10 single point with band energies, 3 runs (22 atoms, spin-polarised): from 24 s (18 k-points, bands at 14 k-points) to 3.6 min (64 k-points, bands at 119 k-points) on 16 vCPUs, summing to 5.0 min.", "Our DFT code, r²SCAN+rVV10+SOC single point with band energies (22 atoms, 18 k-points, bands at 14 k-points): 73 s on 16 vCPUs (AMD EPYC).", "Together these used 3.0 vCPU-hours."]}}